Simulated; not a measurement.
{"material": "amorphous Nb₀.₈Y₀.₂O₂.₃ on GaN", "family": "amorphous insulators on GaN and silicon carbide", "design": {"channel": "GaN", "host": "Nb", "guest": "Y", "share": 0.2, "nitrogen": 0}, "what": "one periodic stack of amorphous Nb₀.₈Y₀.₂O₂.₃ and GaN(0001), with two interfaces", "formula": "Ga120Nb24Y6H18N120O78", "method": "Quenched from the melt with the learned potential PET-MAD, and partly relaxed in r²SCAN with the channel's inner planes held. The barriers use this stack's line-up, HSE06 edges for the channel, and dielectric-dependent PBE0 edges for the vibrating glass. The channel is two mirrored halves, whose backs are capped with hydrogen and face each other across a gap.", "check_against_measurements": {"summary": "Barriers for holes were compared with 18 photoemission values from three groups, mostly of simple oxides on GaN. A change of insulator within one group's values was 0.63 eV off, against 1.03 eV for predicting no change, but among the metal oxides alone it was hardly better than predicting no change. Barriers for electrons failed the same check (1.6 eV off, no better than no change), and oxynitrides, the interface's own dipole and the other properties are unchecked.", "properties": {"barrier for holes": {"bar": "missed, with an error in a change of 0.63 eV, where 0.5 was allowed and predicting no change gives 1.03", "least_change_taken_as_resolved": "0.65 eV"}}, "failed": {"barrier for electrons": "an error in a change of 1.63 eV, against a bar of 0.50 and 1.60 for predicting no change"}}, "known_limit": "Against 12 measured cases on GaN and SiC, ten of this method's conduction edges were within about 0.8 eV, as often high as low. MgO's was about 3 eV too low, and that of an oxide of Al and Ti 1.5 eV too high. So a change in the barrier for electrons between insulators was no better than predicting none.", "caveats": ["By our own rule, a cell is partly crystallised if its cations' strongest Bragg peak is over half a perfect crystal's. Glassy ones have 0.15 to 0.4 of it, and some lie between.", "The hybrid's gaps of these glasses can miss those of real films by about 2 eV either way. Silica's is 9.9 eV against a measured 8.9 (Afanas'ev and Stesmans, 2000), and MgO's barriers on GaN are 2.3 eV for holes and 0.1 for electrons, against a measured 1.2 and 2.8 (Supardan and colleagues, 2019)."], "quench_ps": 13.8, "partly_crystallised": false, "strongest_bragg_peak_of_the_cations": 0.341, "barriers_ev": {"electrons": 1.211, "holes": 0.939}, "r2scan_gap_at_one_k_point_ev": 2.356, "largest_force_left_ev_angstrom": 0.104, "structure_from_learned_potential": {"lattice_angstrom": [[9.567, 5.524, 0.0], [-9.567, 5.524, 0.0], [0.0, 0.0, 50.154]], "sites_fractional": [["Ga", 0.996, 0.4989, 0.5618], ["Ga", 0.1708, 0.8332, 0.5593], ["Ga", 0.0005, 0.0032, 0.559], ["Ga", 0.1673, 0.3337, 0.5603], ["Ga", 0.335, 0.6692, 0.5603], ["Ga", 0.3351, 0.1698, 0.5576], ["Ga", 0.5053, 0.5048, 0.5609], ["Ga", 0.6668, 0.8354, 0.5584], ["Ga", 0.5029, 0.0027, 0.5579], ["Ga", 0.6691, 0.3362, 0.5574], ["Ga", 0.8375, 0.6737, 0.5577], ["Ga", 0.8351, 0.1668, 0.558], ["N", 0.164, 0.6627, 0.5476], ["N", 0.3352, 0.0016, 0.5461], ["N", 0.1685, 0.1697, 0.5462], ["N", 0.3356, 0.5014, 0.5485], ["N", 0.4994, 0.8342, 0.5461], ["N", 0.5017, 0.3382, 0.5464], ["N", 0.6678, 0.6699, 0.5462], ["N", 0.834, 0.9998, 0.5457], ["N", 0.67, 0.169, 0.5456], ["N", 0.8356, 0.5047, 0.5466], ["N", 0.0068, 0.8387, 0.5465], ["N", 0.0016, 0.3367, 0.5473], ["Ga", 0.166, 0.6655, 0.5083], ["Ga", 0.3334, 0.9999, 0.5073], ["Ga", 0.1667, 0.1672, 0.5075], ["Ga", 0.3339, 0.5002, 0.5086], ["Ga", 0.4997, 0.8331, 0.5074], ["Ga", 0.5002, 0.3346, 0.5075], ["Ga", 0.6663, 0.6668, 0.5075], ["Ga", 0.8334, 0.9997, 0.5072], ["Ga", 0.6671, 0.1666, 0.5071], ["Ga", 0.8345, 0.5008, 0.5076], ["Ga", 0.0015, 0.8346, 0.5076], ["Ga", 0.0006, 0.3345, 0.5081], ["N", 0.0, 0.5, 0.4949], ["N", 0.1667, 0.8333, 0.4949], ["N", 0.0, 0.0, 0.4949], ["N", 0.1667, 0.3333, 0.4949], ["N", 0.3333, 0.6667, 0.4949], ["N", 0.3333, 0.1667, 0.4949], ["N", 0.5, 0.5, 0.4949], ["N", 0.6667, 0.8333, 0.4949], ["N", 0.5, 0.0, 0.4949], ["N", 0.6667, 0.3333, 0.4949], ["N", 0.8333, 0.6667, 0.4949], ["N", 0.8333, 0.1667, 0.4949], ["Ga", 0.0, 0.5, 0.4559], ["Ga", 0.1667, 0.8333, 0.4559], ["Ga", 0.0, 0.0, 0.4559], ["Ga", 0.1667, 0.3333, 0.4559], ["Ga", 0.3333, 0.6667, 0.4559], ["Ga", 0.3333, 0.1667, 0.4559], ["Ga", 0.5, 0.5, 0.4559], ["Ga", 0.6667, 0.8333, 0.4559], ["Ga", 0.5, 0.0, 0.4559], ["Ga", 0.6667, 0.3333, 0.4559], ["Ga", 0.8333, 0.6667, 0.4559], ["Ga", 0.8333, 0.1667, 0.4559], ["N", 0.1667, 0.6667, 0.4431], ["N", 0.3333, 1.0, 0.4431], ["N", 0.1667, 0.1667, 0.4431], ["N", 0.3333, 0.5, 0.4431], ["N", 0.5, 0.8333, 0.4431], ["N", 0.5, 0.3333, 0.4431], ["N", 0.6667, 0.6667, 0.4431], ["N", 0.8333, 1.0, 0.4431], ["N", 0.6667, 0.1667, 0.4431], ["N", 0.8333, 0.5, 0.4431], ["N", 0.0, 0.8333, 0.4431], ["N", 1.0, 0.3333, 0.4431], ["Ga", 0.1667, 0.6667, 0.4041], ["Ga", 0.3333, 1.0, 0.4041], ["Ga", 0.1667, 0.1667, 0.4041], ["Ga", 0.3333, 0.5, 0.4041], ["Ga", 0.5, 0.8333, 0.4041], ["Ga", 0.5, 0.3333, 0.4041], ["Ga", 0.6667, 0.6667, 0.4041], ["Ga", 0.8333, 1.0, 0.4041], ["Ga", 0.6667, 0.1667, 0.4041], ["Ga", 0.8333, 0.5, 0.4041], ["Ga", 0.0, 0.8333, 0.4041], ["Ga", 1.0, 0.3333, 0.4041], ["N", 0.0, 0.5, 0.3913], ["N", 0.1667, 0.8333, 0.3913], ["N", 0.0, 0.0, 0.3913], ["N", 0.1667, 0.3333, 0.3913], ["N", 0.3333, 0.6667, 0.3913], ["N", 0.3333, 0.1667, 0.3913], ["N", 0.5, 0.5, 0.3913], ["N", 0.6667, 0.8333, 0.3913], ["N", 0.5, 0.0, 0.3913], ["N", 0.6667, 0.3333, 0.3913], ["N", 0.8333, 0.6667, 0.3913], ["N", 0.8333, 0.1667, 0.3913], ["Ga", 0.0, 0.5, 0.3523], ["Ga", 0.1667, 0.8333, 0.3523], ["Ga", 0.0, 0.0, 0.3523], ["Ga", 0.1667, 0.3333, 0.3523], ["Ga", 0.3333, 0.6667, 0.3523], ["Ga", 0.3333, 0.1667, 0.3523], ["Ga", 0.5, 0.5, 0.3523], ["Ga", 0.6667, 0.8333, 0.3523], ["Ga", 0.5, 0.0, 0.3523], ["Ga", 0.6667, 0.3333, 0.3523], ["Ga", 0.8333, 0.6667, 0.3523], ["Ga", 0.8333, 0.1667, 0.3523], ["N", 0.1667, 0.6667, 0.3395], ["N", 0.3333, 1.0, 0.3395], ["N", 0.1667, 0.1667, 0.3395], ["N", 0.3333, 0.5, 0.3395], ["N", 0.5, 0.8333, 0.3395], ["N", 0.5, 0.3333, 0.3395], ["N", 0.6667, 0.6667, 0.3395], ["N", 0.8333, 1.0, 0.3395], ["N", 0.6667, 0.1667, 0.3395], ["N", 0.8333, 0.5, 0.3395], ["N", 0.0, 0.8333, 0.3395], ["N", 1.0, 0.3333, 0.3395], ["H", 0.3333, 1.0, 0.3192], ["H", 0.1667, 0.1667, 0.3192], ["H", 0.3333, 0.5, 0.3192], ["H", 0.5, 0.8333, 0.3192], ["H", 0.6667, 0.6667, 0.3192], ["H", 0.6667, 0.1667, 0.3192], ["H", 0.8333, 0.5, 0.3192], ["H", 0.0, 0.8333, 0.3192], ["H", 1.0, 0.3333, 0.3192], ["Ga", 0.9997, 0.4989, 0.0011], ["Ga", 0.1655, 0.8339, 0.9992], ["Ga", 0.0011, 0.0017, 0.0003], ["Ga", 0.1646, 0.3318, 0.0007], ["Ga", 0.3326, 0.6679, 0.9994], ["Ga", 0.333, 0.1672, 0.0015], ["Ga", 0.504, 0.5014, 0.0018], ["Ga", 0.6686, 0.8349, 0.0004], ["Ga", 0.503, 0.0024, 0.9986], ["Ga", 0.6674, 0.3322, 0.9992], ["Ga", 0.836, 0.6697, 0.9994], ["Ga", 0.8341, 0.167, 0.0012], ["N", 0.1666, 0.6681, 0.0124], ["N", 0.334, 0.999, 0.0119], ["N", 0.1662, 0.167, 0.0139], ["N", 0.3339, 0.5007, 0.0119], ["N", 0.5001, 0.8338, 0.0119], ["N", 0.5016, 0.3331, 0.0129], ["N", 0.6705, 0.6698, 0.0136], ["N", 0.8342, 0.0004, 0.0133], ["N", 0.6675, 0.167, 0.0132], ["N", 0.8326, 0.5018, 0.012], ["N", 0.0004, 0.8346, 0.0129], ["N", 0.0001, 0.3331, 0.0139], ["Ga", 0.1668, 0.6672, 0.0515], ["Ga", 0.3336, 0.9994, 0.0513], ["Ga", 0.1662, 0.1665, 0.0522], ["Ga", 0.3332, 0.5002, 0.0515], ["Ga", 0.5002, 0.8338, 0.0512], ["Ga", 0.5007, 0.3331, 0.0519], ["Ga", 0.6681, 0.6678, 0.052], ["Ga", 0.8337, 0.0001, 0.0519], ["Ga", 0.6666, 0.1666, 0.0517], ["Ga", 0.8328, 0.5002, 0.0514], ["Ga", 0.0, 0.8335, 0.0516], ["Ga", 0.9999, 0.3329, 0.0522], ["N", 0.0, 0.5, 0.0645], ["N", 0.1667, 0.8333, 0.0645], ["N", 0.0, 0.0, 0.0645], ["N", 0.1667, 0.3333, 0.0645], ["N", 0.3333, 0.6667, 0.0645], ["N", 0.3333, 0.1667, 0.0645], ["N", 0.5, 0.5, 0.0645], ["N", 0.6667, 0.8333, 0.0645], ["N", 0.5, 0.0, 0.0645], ["N", 0.6667, 0.3333, 0.0645], ["N", 0.8333, 0.6667, 0.0645], ["N", 0.8333, 0.1667, 0.0645], ["Ga", 0.0, 0.5, 0.1036], ["Ga", 0.1667, 0.8333, 0.1036], ["Ga", 0.0, 0.0, 0.1036], ["Ga", 0.1667, 0.3333, 0.1036], ["Ga", 0.3333, 0.6667, 0.1036], ["Ga", 0.3333, 0.1667, 0.1036], ["Ga", 0.5, 0.5, 0.1036], ["Ga", 0.6667, 0.8333, 0.1036], ["Ga", 0.5, 0.0, 0.1036], ["Ga", 0.6667, 0.3333, 0.1036], ["Ga", 0.8333, 0.6667, 0.1036], ["Ga", 0.8333, 0.1667, 0.1036], ["N", 0.1667, 0.6667, 0.1163], ["N", 0.3333, 1.0, 0.1163], ["N", 0.1667, 0.1667, 0.1163], ["N", 0.3333, 0.5, 0.1163], ["N", 0.5, 0.8333, 0.1163], ["N", 0.5, 0.3333, 0.1163], ["N", 0.6667, 0.6667, 0.1163], ["N", 0.8333, 1.0, 0.1163], ["N", 0.6667, 0.1667, 0.1163], ["N", 0.8333, 0.5, 0.1163], ["N", 0.0, 0.8333, 0.1163], ["N", 1.0, 0.3333, 0.1163], ["Ga", 0.1667, 0.6667, 0.1554], ["Ga", 0.3333, 1.0, 0.1554], ["Ga", 0.1667, 0.1667, 0.1554], ["Ga", 0.3333, 0.5, 0.1554], ["Ga", 0.5, 0.8333, 0.1554], ["Ga", 0.5, 0.3333, 0.1554], ["Ga", 0.6667, 0.6667, 0.1554], ["Ga", 0.8333, 1.0, 0.1554], ["Ga", 0.6667, 0.1667, 0.1554], ["Ga", 0.8333, 0.5, 0.1554], ["Ga", 0.0, 0.8333, 0.1554], ["Ga", 1.0, 0.3333, 0.1554], ["N", 0.0, 0.5, 0.1681], ["N", 0.1667, 0.8333, 0.1681], ["N", 0.0, 0.0, 0.1681], ["N", 0.1667, 0.3333, 0.1681], ["N", 0.3333, 0.6667, 0.1681], ["N", 0.3333, 0.1667, 0.1681], ["N", 0.5, 0.5, 0.1681], ["N", 0.6667, 0.8333, 0.1681], ["N", 0.5, 0.0, 0.1681], ["N", 0.6667, 0.3333, 0.1681], ["N", 0.8333, 0.6667, 0.1681], ["N", 0.8333, 0.1667, 0.1681], ["Ga", 0.0, 0.5, 0.2071], ["Ga", 0.1667, 0.8333, 0.2071], ["Ga", 0.0, 0.0, 0.2071], ["Ga", 0.1667, 0.3333, 0.2071], ["Ga", 0.3333, 0.6667, 0.2071], ["Ga", 0.3333, 0.1667, 0.2071], ["Ga", 0.5, 0.5, 0.2071], ["Ga", 0.6667, 0.8333, 0.2071], ["Ga", 0.5, 0.0, 0.2071], ["Ga", 0.6667, 0.3333, 0.2071], ["Ga", 0.8333, 0.6667, 0.2071], ["Ga", 0.8333, 0.1667, 0.2071], ["N", 0.1667, 0.6667, 0.2199], ["N", 0.3333, 1.0, 0.2199], ["N", 0.1667, 0.1667, 0.2199], ["N", 0.3333, 0.5, 0.2199], ["N", 0.5, 0.8333, 0.2199], ["N", 0.5, 0.3333, 0.2199], ["N", 0.6667, 0.6667, 0.2199], ["N", 0.8333, 1.0, 0.2199], ["N", 0.6667, 0.1667, 0.2199], ["N", 0.8333, 0.5, 0.2199], ["N", 0.0, 0.8333, 0.2199], ["N", 1.0, 0.3333, 0.2199], ["H", 0.3333, 1.0, 0.2402], ["H", 0.1667, 0.1667, 0.2402], ["H", 0.3333, 0.5, 0.2402], ["H", 0.5, 0.8333, 0.2402], ["H", 0.6667, 0.6667, 0.2402], ["H", 0.6667, 0.1667, 0.2402], ["H", 0.8333, 0.5, 0.2402], ["H", 0.0, 0.8333, 0.2402], ["H", 1.0, 0.3333, 0.2402], ["Nb", 0.1397, 0.8078, 0.749], ["O", 0.8439, 0.7096, 0.5939], ["O", 0.9945, 0.1649, 0.9245], ["O", 0.501, 0.2551, 0.6471], ["O", 0.8378, 0.8468, 0.9232], ["Nb", 0.7046, 0.6277, 0.6188], ["O", 0.0064, 0.0093, 0.9632], ["O", 0.6461, 0.5476, 0.9124], ["O", 0.5957, 0.0199, 0.7558], ["Nb", 0.0009, 0.1784, 0.6191], ["O", 0.0417, 0.7529, 0.9082], ["O", 0.2148, 0.7198, 0.6484], ["O", 0.6848, 0.1839, 0.6339], ["O", 0.7221, 0.3792, 0.8504], ["Y", 0.0523, 0.7057, 0.6771], ["O", 0.5025, 0.6557, 0.9246], ["O", 0.95, 0.4834, 0.8162], ["O", 0.3259, 0.7888, 0.9095], ["O", 0.8623, 0.9871, 0.6939], ["O", 0.3769, 0.9919, 0.702], ["O", 0.6682, 0.1334, 0.8403], ["O", 0.5159, 0.0157, 0.5951], ["O", 0.5439, 0.5331, 0.5974], ["Nb", 0.3237, 0.8153, 0.621], ["O", 0.2268, 0.3698, 0.84], ["O", 0.835, 0.1578, 0.964], ["O", 0.5543, 0.5335, 0.9663], ["O", 0.8336, 0.3033, 0.9221], ["Y", 0.2058, 0.8037, 0.8753], ["Nb", 0.8556, 0.3927, 0.6295], ["Y", 0.5185, 0.0779, 0.6696], ["Nb", 0.8246, 0.0036, 0.9382], ["O", 0.0656, 0.0963, 0.6461], ["Nb", 0.5214, 0.9464, 0.8327], ["O", 0.3653, 0.5548, 0.8824], ["Y", 0.5362, 0.2047, 0.868], ["O", 0.9939, 0.4655, 0.9653], ["O", 0.513, 0.8951, 0.6411], ["Nb", 0.6387, 0.1694, 0.9391], ["O", 0.1057, 0.6979, 0.7796], ["Nb", 0.3382, 0.5837, 0.8412], ["O", 0.6575, 0.8515, 0.5953], ["Nb", 0.1183, 0.6489, 0.8166], ["O", 0.2764, 0.621, 0.8086], ["O", 0.0094, 0.0253, 0.5952], ["Nb", 0.3247, 0.6477, 0.9265], ["O", 0.7009, 0.7396, 0.7296], ["Nb", 0.5076, 0.0861, 0.7299], ["O", 0.6451, 0.1663, 0.7041], ["Nb", 0.0223, 0.8393, 0.9367], ["Nb", 0.4554, 0.47, 0.8983], ["O", 0.5211, 0.0231, 0.9624], ["O", 0.659, 0.9265, 0.8062], ["O", 0.8152, 0.014, 0.6395], ["O", 0.7401, 0.4988, 0.6322], ["Nb", 0.862, 0.8828, 0.7263], ["Nb", 0.7417, 0.0391, 0.7775], ["O", 0.1255, 0.7142, 0.718], ["Nb", 0.3692, 0.3419, 0.8266], ["O", 0.1395, 0.3098, 0.9639], ["O", 0.8591, 0.0046, 0.7549], ["Nb", 0.994, 0.3468, 0.9397], ["Y", 0.1583, 0.9943, 0.6194], ["O", 0.1359, 0.8296, 0.9628], ["O", 0.1402, 0.3077, 0.5968], ["O", 0.4805, 0.5388, 0.8277], ["O", 0.404, 0.19, 0.8328], ["O", 0.8447, 0.6916, 0.9612], ["O", 0.1484, 0.4839, 0.9196], ["O", 0.6368, 0.3066, 0.7972], ["O", 0.6582, 0.3214, 0.5939], ["O", 0.0054, 0.8611, 0.7464], ["O", 0.4614, 0.365, 0.8712], ["O", 0.1929, 0.8399, 0.5962], ["O", 0.9304, 0.8076, 0.6937], ["O", 0.3066, 0.1787, 0.9655], ["O", 0.6636, 0.3106, 0.963], ["O", 0.7388, 0.7545, 0.6484], ["O", 0.6925, 0.0217, 0.9212], ["O", 0.3379, 0.6954, 0.5966], ["O", 0.8338, 0.1437, 0.5948], ["Nb", 0.9022, 0.9074, 0.664], ["O", 0.4143, 0.9699, 0.8615], ["O", 0.3095, 0.9646, 0.7557], ["Nb", 0.5064, 0.1901, 0.6149], ["O", 0.9674, 0.3054, 0.6375], ["O", 0.8299, 0.2098, 0.7936], ["O", 0.3337, 0.2892, 0.792], ["O", 0.1866, 0.6212, 0.8545], ["Nb", 0.6699, 0.9913, 0.6178], ["Nb", 0.6727, 0.6634, 0.9423], ["O", 0.6928, 0.8399, 0.9634], ["O", 0.3471, 0.1695, 0.5949], ["O", 0.9303, 0.4995, 0.6587], ["Nb", 0.7661, 0.3185, 0.8201], ["O", 0.3556, 0.004, 0.6342], ["O", 0.3227, 0.6729, 0.9627], ["O", 0.4842, 0.7716, 0.8472], ["O", 0.5005, 0.2251, 0.7468], ["O", 0.0233, 0.842, 0.648], ["O", 0.3184, 0.3344, 0.9203], ["Nb", 0.183, 0.1813, 0.9418], ["O", 0.5364, 0.1787, 0.9119], ["Y", 0.4165, 0.145, 0.7876], ["O", 0.1166, 0.7914, 0.8343], ["O", 0.9557, 0.479, 0.5985], ["O", 0.1447, 0.0224, 0.9209], ["O", 0.4192, 0.9561, 0.806]]}, "structure_after_r2scan": {"lattice_angstrom": [[9.567, 5.524, 0.0], [-9.567, 5.524, 0.0], [0.0, 0.0, 50.154]], "sites_fractional": [["Ga", 0.9966, 0.4995, 0.5616], ["Ga", 0.1701, 0.8328, 0.5593], ["Ga", 0.9999, 0.0034, 0.5592], ["Ga", 0.1668, 0.3335, 0.5605], ["Ga", 0.3347, 0.6685, 0.5597], ["Ga", 0.3355, 0.1695, 0.5579], ["Ga", 0.5054, 0.5045, 0.5611], ["Ga", 0.6663, 0.8358, 0.5585], ["Ga", 0.5019, 0.0018, 0.558], ["Ga", 0.6685, 0.3351, 0.5576], ["Ga", 0.8368, 0.6724, 0.5581], ["Ga", 0.8343, 0.1665, 0.5583], ["N", 0.164, 0.663, 0.5473], ["N", 0.3348, 0.0013, 0.546], ["N", 0.1687, 0.1697, 0.5465], ["N", 0.3356, 0.5005, 0.5484], ["N", 0.4991, 0.834, 0.5458], ["N", 0.5017, 0.3381, 0.5464], ["N", 0.668, 0.67, 0.5464], ["N", 0.8339, 0.0003, 0.5458], ["N", 0.6694, 0.1683, 0.5457], ["N", 0.8352, 0.5039, 0.5467], ["N", 0.0054, 0.8382, 0.5468], ["N", 0.0011, 0.3363, 0.5474], ["Ga", 0.1659, 0.6657, 0.5082], ["Ga", 0.3334, 0.9999, 0.5074], ["Ga", 0.1668, 0.1673, 0.5077], ["Ga", 0.3338, 0.4998, 0.5086], ["Ga", 0.4998, 0.8333, 0.5074], ["Ga", 0.5001, 0.3346, 0.5076], ["Ga", 0.6664, 0.6668, 0.5077], ["Ga", 0.8334, 0.9998, 0.5073], ["Ga", 0.6671, 0.1666, 0.5072], ["Ga", 0.8344, 0.5008, 0.5077], ["Ga", 0.0012, 0.8345, 0.5078], ["Ga", 0.0005, 0.3344, 0.5082], ["N", 0.0, 0.5, 0.4949], ["N", 0.1667, 0.8333, 0.4949], ["N", 0.0, 0.0, 0.4949], ["N", 0.1667, 0.3333, 0.4949], ["N", 0.3333, 0.6667, 0.4949], ["N", 0.3333, 0.1667, 0.4949], ["N", 0.5, 0.5, 0.4949], ["N", 0.6667, 0.8333, 0.4949], ["N", 0.5, 0.0, 0.4949], ["N", 0.6667, 0.3333, 0.4949], ["N", 0.8333, 0.6667, 0.4949], ["N", 0.8333, 0.1667, 0.4949], ["Ga", 0.0, 0.5, 0.4559], ["Ga", 0.1667, 0.8333, 0.4559], ["Ga", 0.0, 0.0, 0.4559], ["Ga", 0.1667, 0.3333, 0.4559], ["Ga", 0.3333, 0.6667, 0.4559], ["Ga", 0.3333, 0.1667, 0.4559], ["Ga", 0.5, 0.5, 0.4559], ["Ga", 0.6667, 0.8333, 0.4559], ["Ga", 0.5, 0.0, 0.4559], ["Ga", 0.6667, 0.3333, 0.4559], ["Ga", 0.8333, 0.6667, 0.4559], ["Ga", 0.8333, 0.1667, 0.4559], ["N", 0.1667, 0.6667, 0.4431], ["N", 0.3333, 1.0, 0.4431], ["N", 0.1667, 0.1667, 0.4431], ["N", 0.3333, 0.5, 0.4431], ["N", 0.5, 0.8333, 0.4431], ["N", 0.5, 0.3333, 0.4431], ["N", 0.6667, 0.6667, 0.4431], ["N", 0.8333, 1.0, 0.4431], ["N", 0.6667, 0.1667, 0.4431], ["N", 0.8333, 0.5, 0.4431], ["N", 0.0, 0.8333, 0.4431], ["N", 1.0, 0.3333, 0.4431], ["Ga", 0.1667, 0.6667, 0.4041], ["Ga", 0.3333, 1.0, 0.4041], ["Ga", 0.1667, 0.1667, 0.4041], ["Ga", 0.3333, 0.5, 0.4041], ["Ga", 0.5, 0.8333, 0.4041], ["Ga", 0.5, 0.3333, 0.4041], ["Ga", 0.6667, 0.6667, 0.4041], ["Ga", 0.8333, 1.0, 0.4041], ["Ga", 0.6667, 0.1667, 0.4041], ["Ga", 0.8333, 0.5, 0.4041], ["Ga", 0.0, 0.8333, 0.4041], ["Ga", 1.0, 0.3333, 0.4041], ["N", 0.0, 0.5, 0.3913], ["N", 0.1667, 0.8333, 0.3913], ["N", 0.0, 0.0, 0.3913], ["N", 0.1667, 0.3333, 0.3913], ["N", 0.3333, 0.6667, 0.3913], ["N", 0.3333, 0.1667, 0.3913], ["N", 0.5, 0.5, 0.3913], ["N", 0.6667, 0.8333, 0.3913], ["N", 0.5, 0.0, 0.3913], ["N", 0.6667, 0.3333, 0.3913], ["N", 0.8333, 0.6667, 0.3913], ["N", 0.8333, 0.1667, 0.3913], ["Ga", 0.0, 0.5, 0.3523], ["Ga", 0.1667, 0.8333, 0.3523], ["Ga", 0.0, 0.0, 0.3523], ["Ga", 0.1667, 0.3333, 0.3523], ["Ga", 0.3333, 0.6667, 0.3523], ["Ga", 0.3333, 0.1667, 0.3523], ["Ga", 0.5, 0.5, 0.3523], ["Ga", 0.6667, 0.8333, 0.3523], ["Ga", 0.5, 0.0, 0.3523], ["Ga", 0.6667, 0.3333, 0.3523], ["Ga", 0.8333, 0.6667, 0.3523], ["Ga", 0.8333, 0.1667, 0.3523], ["N", 0.1667, 0.6667, 0.3395], ["N", 0.3333, 1.0, 0.3395], ["N", 0.1667, 0.1667, 0.3395], ["N", 0.3333, 0.5, 0.3395], ["N", 0.5, 0.8333, 0.3395], ["N", 0.5, 0.3333, 0.3395], ["N", 0.6667, 0.6667, 0.3395], ["N", 0.8333, 1.0, 0.3395], ["N", 0.6667, 0.1667, 0.3395], ["N", 0.8333, 0.5, 0.3395], ["N", 0.0, 0.8333, 0.3395], ["N", 1.0, 0.3333, 0.3395], ["H", 0.3333, 1.0, 0.3192], ["H", 0.1667, 0.1667, 0.3192], ["H", 0.3333, 0.5, 0.3192], ["H", 0.5, 0.8333, 0.3192], ["H", 0.6667, 0.6667, 0.3192], ["H", 0.6667, 0.1667, 0.3192], ["H", 0.8333, 0.5, 0.3192], ["H", 0.0, 0.8333, 0.3192], ["H", 1.0, 0.3333, 0.3192], ["Ga", 0.9975, 0.4957, 0.0009], ["Ga", 0.1633, 0.8313, 0.9995], ["Ga", 0.9984, 0.9985, 0.0006], ["Ga", 0.1617, 0.3285, 0.0008], ["Ga", 0.3304, 0.6643, 0.9989], ["Ga", 0.3304, 0.1644, 0.0016], ["Ga", 0.5018, 0.4992, 0.0016], ["Ga", 0.6662, 0.8317, 0.0004], ["Ga", 0.5008, 0.9994, 0.9989], ["Ga", 0.665, 0.3291, 0.9989], ["Ga", 0.8331, 0.667, 0.9993], ["Ga", 0.8317, 0.1638, 0.0013], ["N", 0.1649, 0.6652, 0.0122], ["N", 0.3321, 0.9967, 0.012], ["N", 0.1638, 0.1642, 0.014], ["N", 0.3317, 0.4976, 0.0119], ["N", 0.4976, 0.8304, 0.0118], ["N", 0.4996, 0.3307, 0.0127], ["N", 0.6685, 0.6672, 0.0135], ["N", 0.8318, 0.9974, 0.0134], ["N", 0.6656, 0.1648, 0.0132], ["N", 0.8304, 0.499, 0.0118], ["N", 0.9981, 0.8316, 0.013], ["N", 0.9978, 0.3302, 0.014], ["Ga", 0.1667, 0.6668, 0.0514], ["Ga", 0.3333, 0.9991, 0.0513], ["Ga", 0.1659, 0.1663, 0.0522], ["Ga", 0.3329, 0.4998, 0.0514], ["Ga", 0.4997, 0.8332, 0.0512], ["Ga", 0.5005, 0.3329, 0.0517], ["Ga", 0.6679, 0.6675, 0.052], ["Ga", 0.8333, 0.9997, 0.0519], ["Ga", 0.6664, 0.1665, 0.0517], ["Ga", 0.8325, 0.4999, 0.0512], ["Ga", 0.9996, 0.833, 0.0516], ["Ga", 0.9996, 0.3327, 0.0522], ["N", 0.0, 0.5, 0.0645], ["N", 0.1667, 0.8333, 0.0645], ["N", 0.0, 0.0, 0.0645], ["N", 0.1667, 0.3333, 0.0645], ["N", 0.3333, 0.6667, 0.0645], ["N", 0.3333, 0.1667, 0.0645], ["N", 0.5, 0.5, 0.0645], ["N", 0.6667, 0.8333, 0.0645], ["N", 0.5, 0.0, 0.0645], ["N", 0.6667, 0.3333, 0.0645], ["N", 0.8333, 0.6667, 0.0645], ["N", 0.8333, 0.1667, 0.0645], ["Ga", 0.0, 0.5, 0.1036], ["Ga", 0.1667, 0.8333, 0.1036], ["Ga", 0.0, 0.0, 0.1036], ["Ga", 0.1667, 0.3333, 0.1036], ["Ga", 0.3333, 0.6667, 0.1036], ["Ga", 0.3333, 0.1667, 0.1036], ["Ga", 0.5, 0.5, 0.1036], ["Ga", 0.6667, 0.8333, 0.1036], ["Ga", 0.5, 0.0, 0.1036], ["Ga", 0.6667, 0.3333, 0.1036], ["Ga", 0.8333, 0.6667, 0.1036], ["Ga", 0.8333, 0.1667, 0.1036], ["N", 0.1667, 0.6667, 0.1163], ["N", 0.3333, 1.0, 0.1163], ["N", 0.1667, 0.1667, 0.1163], ["N", 0.3333, 0.5, 0.1163], ["N", 0.5, 0.8333, 0.1163], ["N", 0.5, 0.3333, 0.1163], ["N", 0.6667, 0.6667, 0.1163], ["N", 0.8333, 1.0, 0.1163], ["N", 0.6667, 0.1667, 0.1163], ["N", 0.8333, 0.5, 0.1163], ["N", 0.0, 0.8333, 0.1163], ["N", 1.0, 0.3333, 0.1163], ["Ga", 0.1667, 0.6667, 0.1554], ["Ga", 0.3333, 1.0, 0.1554], ["Ga", 0.1667, 0.1667, 0.1554], ["Ga", 0.3333, 0.5, 0.1554], ["Ga", 0.5, 0.8333, 0.1554], ["Ga", 0.5, 0.3333, 0.1554], ["Ga", 0.6667, 0.6667, 0.1554], ["Ga", 0.8333, 1.0, 0.1554], ["Ga", 0.6667, 0.1667, 0.1554], ["Ga", 0.8333, 0.5, 0.1554], ["Ga", 0.0, 0.8333, 0.1554], ["Ga", 1.0, 0.3333, 0.1554], ["N", 0.0, 0.5, 0.1681], ["N", 0.1667, 0.8333, 0.1681], ["N", 0.0, 0.0, 0.1681], ["N", 0.1667, 0.3333, 0.1681], ["N", 0.3333, 0.6667, 0.1681], ["N", 0.3333, 0.1667, 0.1681], ["N", 0.5, 0.5, 0.1681], ["N", 0.6667, 0.8333, 0.1681], ["N", 0.5, 0.0, 0.1681], ["N", 0.6667, 0.3333, 0.1681], ["N", 0.8333, 0.6667, 0.1681], ["N", 0.8333, 0.1667, 0.1681], ["Ga", 0.0, 0.5, 0.2071], ["Ga", 0.1667, 0.8333, 0.2071], ["Ga", 0.0, 0.0, 0.2071], ["Ga", 0.1667, 0.3333, 0.2071], ["Ga", 0.3333, 0.6667, 0.2071], ["Ga", 0.3333, 0.1667, 0.2071], ["Ga", 0.5, 0.5, 0.2071], ["Ga", 0.6667, 0.8333, 0.2071], ["Ga", 0.5, 0.0, 0.2071], ["Ga", 0.6667, 0.3333, 0.2071], ["Ga", 0.8333, 0.6667, 0.2071], ["Ga", 0.8333, 0.1667, 0.2071], ["N", 0.1667, 0.6667, 0.2199], ["N", 0.3333, 1.0, 0.2199], ["N", 0.1667, 0.1667, 0.2199], ["N", 0.3333, 0.5, 0.2199], ["N", 0.5, 0.8333, 0.2199], ["N", 0.5, 0.3333, 0.2199], ["N", 0.6667, 0.6667, 0.2199], ["N", 0.8333, 1.0, 0.2199], ["N", 0.6667, 0.1667, 0.2199], ["N", 0.8333, 0.5, 0.2199], ["N", 0.0, 0.8333, 0.2199], ["N", 1.0, 0.3333, 0.2199], ["H", 0.3333, 1.0, 0.2402], ["H", 0.1667, 0.1667, 0.2402], ["H", 0.3333, 0.5, 0.2402], ["H", 0.5, 0.8333, 0.2402], ["H", 0.6667, 0.6667, 0.2402], ["H", 0.6667, 0.1667, 0.2402], ["H", 0.8333, 0.5, 0.2402], ["H", 0.0, 0.8333, 0.2402], ["H", 1.0, 0.3333, 0.2402], ["Nb", 0.0582, 0.7435, 0.7515], ["O", 0.8418, 0.6962, 0.5947], ["O", 0.9864, 0.1546, 0.9247], ["O", 0.4905, 0.2455, 0.6479], ["O", 0.8278, 0.8365, 0.9231], ["Nb", 0.702, 0.6171, 0.6194], ["O", 0.9968, 0.9987, 0.9635], ["O", 0.6331, 0.5295, 0.9121], ["O", 0.507, 0.9806, 0.7562], ["Nb", 0.9982, 0.1791, 0.6192], ["O", 0.0169, 0.7291, 0.9102], ["O", 0.223, 0.7189, 0.6478], ["O", 0.6715, 0.1721, 0.6348], ["O", 0.6606, 0.3271, 0.8482], ["Y", 0.0888, 0.7405, 0.6794], ["O", 0.5012, 0.6522, 0.9236], ["O", 0.8917, 0.4173, 0.8175], ["O", 0.3034, 0.7638, 0.9094], ["O", 0.8324, 0.9655, 0.6924], ["O", 0.3063, 0.9341, 0.696], ["O", 0.607, 0.0799, 0.838], ["O", 0.5113, 0.0123, 0.5951], ["O", 0.5421, 0.5304, 0.5977], ["Nb", 0.3232, 0.812, 0.6197], ["O", 0.1758, 0.3184, 0.8449], ["O", 0.8271, 0.1476, 0.9643], ["O", 0.5476, 0.5283, 0.966], ["O", 0.8232, 0.2909, 0.9223], ["Y", 0.1577, 0.749, 0.8763], ["Nb", 0.8679, 0.408, 0.6302], ["Y", 0.4986, 0.0598, 0.6688], ["Nb", 0.8145, 0.993, 0.9385], ["O", 0.0631, 0.0973, 0.6462], ["Nb", 0.455, 0.8923, 0.8311], ["O", 0.348, 0.5319, 0.8834], ["Y", 0.4872, 0.1534, 0.8684], ["O", 0.9858, 0.4548, 0.9655], ["O", 0.5098, 0.8891, 0.641], ["Nb", 0.6298, 0.1601, 0.939], ["O", 0.0365, 0.6374, 0.7822], ["Nb", 0.2817, 0.5291, 0.8428], ["O", 0.6556, 0.8542, 0.5949], ["Nb", 0.0567, 0.5861, 0.8181], ["O", 0.2135, 0.5579, 0.81], ["O", 0.0064, 0.0245, 0.5955], ["Nb", 0.3158, 0.6296, 0.9259], ["O", 0.6583, 0.6947, 0.7185], ["Nb", 0.4131, 0.0297, 0.7285], ["O", 0.5706, 0.1246, 0.7078], ["Nb", 0.0113, 0.829, 0.9379], ["Nb", 0.4437, 0.448, 0.8976], ["O", 0.5159, 0.0144, 0.9627], ["O", 0.583, 0.8753, 0.8026], ["O", 0.8136, 0.0115, 0.6392], ["O", 0.73, 0.4839, 0.634], ["Nb", 0.8136, 0.8433, 0.7234], ["Nb", 0.6621, 0.9881, 0.7739], ["O", 0.062, 0.6613, 0.7206], ["Nb", 0.3111, 0.2865, 0.8286], ["O", 0.1285, 0.297, 0.9644], ["O", 0.7705, 0.9447, 0.751], ["Nb", 0.984, 0.3342, 0.94], ["Y", 0.1584, 0.9955, 0.6195], ["O", 0.1295, 0.8227, 0.9632], ["O", 0.1381, 0.3084, 0.5971], ["O", 0.4209, 0.4828, 0.8275], ["O", 0.3513, 0.1389, 0.8339], ["O", 0.8367, 0.6853, 0.9614], ["O", 0.1368, 0.4671, 0.9196], ["O", 0.5694, 0.251, 0.795], ["O", 0.6574, 0.3211, 0.5939], ["O", 0.923, 0.7957, 0.7487], ["O", 0.4246, 0.3254, 0.872], ["O", 0.1896, 0.8384, 0.596], ["O", 0.9395, 0.8209, 0.6943], ["O", 0.295, 0.1651, 0.9657], ["O", 0.6547, 0.302, 0.9628], ["O", 0.7412, 0.751, 0.6473], ["O", 0.6829, 0.0107, 0.9212], ["O", 0.3363, 0.6903, 0.5959], ["O", 0.8314, 0.1463, 0.5952], ["Nb", 0.9012, 0.9078, 0.6633], ["O", 0.3603, 0.9203, 0.8617], ["O", 0.228, 0.905, 0.7549], ["Nb", 0.5082, 0.1899, 0.6154], ["O", 0.9592, 0.3006, 0.6385], ["O", 0.7609, 0.1556, 0.7904], ["O", 0.2582, 0.2252, 0.795], ["O", 0.1317, 0.5595, 0.8568], ["Nb", 0.6676, 0.9919, 0.6181], ["Nb", 0.6626, 0.6536, 0.941], ["O", 0.686, 0.8329, 0.9635], ["O", 0.348, 0.1678, 0.5949], ["O", 0.9558, 0.5279, 0.6562], ["Nb", 0.6999, 0.2619, 0.818], ["O", 0.3515, 0.9991, 0.6339], ["O", 0.3159, 0.6553, 0.9622], ["O", 0.4268, 0.7226, 0.8455], ["O", 0.3963, 0.1646, 0.7443], ["O", 0.0271, 0.8454, 0.6484], ["O", 0.3119, 0.3284, 0.9222], ["Nb", 0.1723, 0.1694, 0.9421], ["O", 0.5205, 0.1607, 0.9123], ["Y", 0.3484, 0.0886, 0.7878], ["O", 0.0558, 0.7264, 0.837], ["O", 0.962, 0.4855, 0.5985], ["O", 0.1333, 0.0102, 0.9211], ["O", 0.3384, 0.8942, 0.8065]]}, "definitions": "The barrier for holes is the channel's valence edge less the insulator's, and that for electrons is the insulator's conduction edge less the channel's. By our own rule, the glass's valence edge passes over one filled level for every 20 anions, which in oxides usually puts it 0.2 to 0.7 eV under the highest, and with nitrogen can put it further. Its conduction edge passes over up to as many empty levels that are spread over fewer than ten atoms.", "run_times": ["r²SCAN and HSE06 on the channel's crystal (4 atoms): 11 s on 16 vCPUs (Intel Xeon).", "melt, quench and vibrations of the glass with PET-MAD, 6 runs (99 atoms): 2,454 to 2,585 s each on 4 vCPUs (AMD EPYC).", "r²SCAN relaxation of the glass in the DFT code, 6 runs (99 atoms): 217 to 1,347 s each on 16 vCPUs (AMD EPYC, Intel Xeon).", "levels of the glass in the DFT code, once with HSE06 and twice with dielectric-dependent PBE0, 6 runs (99 atoms): 314 to 1,065 s each on 16 vCPUs (AMD EPYC, Intel Xeon).", "melt and quench of the insulator on the channel with PET-MAD, 10 runs (276 atoms): 580 to 2,749 s each on 16 vCPUs (AMD EPYC, Intel Xeon).", "r²SCAN relaxation of the stack in the DFT code, 10 runs (366 atoms): 575 to 932 s each on 16 vCPUs (Intel Xeon)."]}